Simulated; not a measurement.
{"formula": "BaZn3Ga4", "space_group": "P4/mmm", "property": "orbital make-up of the electronic states", "method": {"name": "r²SCAN, with Löwdin's projections of the states", "program": "our DFT code", "known_error": "In our tests on 61 crystals, our DFT code and VASP agreed within 0.05 eV on a centre and 1 point on a share nine times in ten, but another choice of orbitals often changes a share by 10 to 60% of itself, and typically moves a centre by 0.1 eV, or by 0.3 for an early metal's d and 0.7 for a metal's p."}, "notes": ["Our DFT code projects the states on free atoms' orbitals, made orthogonal by Löwdin's method, and our own script averages over energy, so counts and shares are approximate.", "A shell's centre is the mean energy of the middle 80% of its filled states, over all its element's atoms, and its marks are the means around their 10% and 90% points. Its count includes its share of the bonds, so a formally empty shell has one too.", "In our tests against measurement (in arXiv:1505.05245 and arXiv:2007.11150), r²SCAN put the d states of Zn and Cd 1.6 to 3.2 eV too high.", "Energies are from the Fermi level, and states are counted down to −17 eV. A shell may have gaps between its marks, so its centre is a mean and needn't be a level. Weight in a distant band can pull a mark far out, and the centre too.", "Densities of states are of both spins, and are converged to about 5%, except beside narrow peaks and in dips. Those at the Fermi level are averaged over about 0.1 eV, so beside a steep edge they take in its tail.", "The rest of the states lies in shells that aren't named, such as most elements' outer s, or in no orbital, as between the atoms. Most metals' empty p shells aren't projected on, so their neighbours' counts and shares take in part of that weight.", "The empty d shell of Ba is projected on for the shares, and not for the counts.", "The d shell of Ba is wide enough to take in part of the neighbours' states, so its weight at the Fermi level can be too high.", "These states are calculated without spin–orbit coupling, which would split Ba 5p."], "values": {"filled_shells": {"Ba 5p": {"electrons_per_atom": 6.0, "centre_eV": -13.37, "lower_mark_eV": -13.5, "upper_mark_eV": -12.3}, "Zn 3d": {"electrons_per_atom": 9.9, "centre_eV": -7.47, "lower_mark_eV": -8.0, "upper_mark_eV": -7.0}, "Ga 4s": {"electrons_per_atom": 1.4, "centre_eV": -5.8, "lower_mark_eV": -9.2, "upper_mark_eV": -1.7}, "Ga 4p": {"electrons_per_atom": 2.5, "centre_eV": -3.06, "lower_mark_eV": -8.0, "upper_mark_eV": -0.4}}, "states_at_the_fermi_level_per_eV_per_atom": 0.36, "mean_states_per_eV_per_atom_in_ranges_from_the_fermi_level": {"−1.5 to 0 eV": 0.43, "−0.3 to 0 eV": 0.42, "0 to 0.3 eV": 0.34, "0 to 1.5 eV": 0.24}, "shares_at_the_fermi_level_percent": {"Ga 4p": 55, "Ba 5d": 20, "Ga 4s": 7, "Zn 3d": 1, "the rest": 16}, "states_at_the_fermi_level_per_eV_per_atom_of_its_element": {"Ba 5d": 0.59, "Zn 3d": 0.014, "Ga 4s": 0.054, "Ga 4p": 0.4}}, "structure": {"cell": {"a": 4.445, "c": 8.171}, "sites": [["Ba", "1a", 0, 0, 0], ["Zn", "1b", 0, 0, 0.5], ["Zn", "2h", 0.5, 0.5, 0.1581], ["Ga", "4i", 0, 0.5, 0.3311]], "relaxed_in": "r²SCAN", "starting_structure": "a calculated one from the Alexandria database"}, "ground_state": {"method": "r²SCAN", "program": "our DFT code", "energy_above_hull_meV_per_atom": 87, "magnetic_order": "none"}, "notes_on_the_results": {"notes": ["Within 1.5 eV of the Fermi level the density of states, per eV and atom and averaged over about 0.1 eV, is highest (0.51) at −0.35 eV. It stays above half of that from −2.58 to +0.28 eV, which reaches beyond those 1.5 eV. Within 1.5 eV of the Fermi level it is lowest (0.18) at +1.10 eV."]}, "run_times": {"this_property": ["Our DFT code, r²SCAN single point with density of states, 2 runs (8 atoms, 320 k-points, 1,800-point k-mesh for the density of states): 11 to 14 s each on 16 vCPUs (AMD EPYC).", "Of these, the runs added for the analysis of the shells (methods run: r²SCAN) used 2.9 vCPU-minutes.", "Of these, the runs added for the analysis of the Fermi level (methods run: r²SCAN) used 3.7 vCPU-minutes.", "A calculation may also rest on runs that weren't added for it."]}}